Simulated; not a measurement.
{"formula": "V4NiRh4", "space_group": "I4/mmm", "property": "magnetic ground state among collinear orders", "method": {"name": "r²SCAN", "program": "dft", "known_error": "On metals of V to Ni other than oxides and halides in our tests, it told rightly whether a magnet has a net moment or is an antiferromagnet in 82 of 96, made strong magnets' net moments 14% too large on average, and gave moments to 13 of 22 that have no magnetic order. Its competing phases and elements may have used any of our builds. Put on one zero, their energies agreed within 0.13 meV per atom in nine of ten, but about one magnetic run in fifty ended in another state."}, "notes": ["The moments are spins alone, and a site's is that within a sphere whose radius is about 0.4 of its atom's shortest bond.", "Plain r²SCAN's moments in the antiferromagnetic metals that we tested were about right where the measured ones are large, but 1 to 2 μB too high where those are about 2 μB or less. Plain r²SCAN also gives moments, small or large, to many metals that have no magnetic order."], "caution": "Some of these results are doubtful; see the notes after them.", "structure": {"cell": {"a": 8.128, "c": 3.588}, "sites": [["V", "8i", 0.3227, 0, 0], ["Ni", "2a", 0, 0, 0], ["Rh", "8h", 0.3362, 0.3362, 0]], "relaxed_in": "r²SCAN", "starting_structure": "a calculated one from the Alexandria database"}, "values": {"magnetic_order": "antiferromagnetic", "kind_of_order_is_decided_in_this_method": true, "net_moment_μB_per_formula_unit": 0.0, "site_moments_μB": {"V": [0.67, -0.67, 0.55, -0.55]}, "list_of_orders": [{"order": "the ground state's order (spins opposed in half of the V–V pairs at 2.70 Å, half at 2.87 Å and all at 3.73 Å)", "energy_meV_per_magnetic_atom": -3.5}, {"order": "spins opposed in half of the V–V pairs at 2.70 Å, all at 2.87 Å and none at 3.73 Å (0.5 μB on V)", "energy_meV_per_magnetic_atom": -1.0}, {"order": "spins opposed in all of the V–V pairs at 2.87 Å (0.5 μB on only half of the V)", "energy_meV_per_magnetic_atom": -0.6}, {"order": "spins opposed in half of the V–V pairs at 2.70 Å, all at 2.87 Å and half at 3.73 Å (0.3 μB on V)", "energy_meV_per_magnetic_atom": -0.5}, {"order": "spins opposed in all of the V–V pairs at 2.70 Å, none at 2.87 Å and none at 3.73 Å (0.4 μB on V)", "energy_meV_per_magnetic_atom": -0.5}, {"order": "parallel spins (0.2 μB on V)", "energy_meV_per_magnetic_atom": 0}]}, "ground_state": {"method": "r²SCAN", "program": "dft", "energy_above_hull_meV_per_atom": 84}, "notes_on_the_results": {"notes": ["By their coarse meshes of k-points, the list's energies can be several meV off.", "Spins are opposed in half of the V–V pairs at 2.71 Å and in half at 2.88 Å. The spins form alternating (101) layers, 1.2 Å apart.", "This is the lowest state found from 13 collinear starts. The list's distances and energies, per V, are from rougher runs with fewer k-points, on the structure relaxed from parallel spins. With the two compared states relaxed and with the full k-points, this state lies 4.7 meV per V below parallel spins.", "In its magnetic order, a distortion strains the crystal by up to 0.3% and shifts atoms by up to 0.01 Å, which is averaged out in the structure that is given."]}}